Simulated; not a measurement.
{"formula": "KAc5S8", "space_group": "I-4", "property": "orbital make-up of the electronic states", "method": {"name": "r²SCAN+rVV10, with Löwdin's projections of the states", "program": "our DFT code", "known_error": "In our tests on 61 crystals, our DFT code and VASP agreed within 0.05 eV on a centre and 1 point on a share nine times in ten, but another choice of orbitals often changes a share by 10 to 60% of itself, and typically moves a centre by 0.1 eV, or by 0.3 for an early metal's d and 0.7 for a metal's p."}, "notes": ["Our DFT code projects the states on free atoms' orbitals, made orthogonal by Löwdin's method, and our own script averages over energy, so counts and shares are approximate.", "A shell's centre is the mean energy of the middle 80% of its filled states, over all its element's atoms, and its marks are the means around their 10% and 90% points. Its count includes its share of the bonds, so a formally empty shell has one too.", "Energies are from the valence-band top, and states are counted down to −12 eV, or −17 for K 3p, Ac 6d and S 3p. A shell may have gaps between its marks, so its centre is a mean and needn't be a level. Weight in a distant band can pull a mark far out, and the centre too.", "The shares of the highest filled and the lowest empty state are means over any states that are degenerate with them. Those within 0.3 eV can differ, since a flatter band nearby can outweigh that state.", "The rest of the states lies in shells that aren't named, such as most elements' outer s, or in no orbital, as between the atoms. Most metals' empty p shells aren't projected on, so their neighbours' counts and shares take in part of that weight.", "The d shell of Ac is wide enough to take in part of the neighbours' states, so its weight in the filled states can be too high.", "The f shell of Ac is empty in the free atom, so its count is mixed in from other states, and its weight in the filled states depends much on the projection.", "r²SCAN puts the empty f levels of Ac too low, so their share of the lowest empty states can be too high.", "The values leave out spin–orbit coupling.", "The remaining notes are on the crystal's structure and ground state.", "The gap in r²SCAN+rVV10 is typically 20 to 30% too narrow, by our tests."], "structure": {"cell": {"a": 9.068, "c": 9.002}, "sites": [["K", "2a", 0, 0, 0], ["Ac", "2c", 0, 0.5, 0.25], ["Ac", "8g", 0.1317, 0.2517, 0.6294], ["S", "8g", 0.0757, 0.1798, 0.3097], ["S", "8g", 0.0773, 0.3329, 0.9507]], "relaxed_in": "r²SCAN+rVV10", "starting_structure": "a calculated one from the Alexandria database"}, "values": {"filled_shells": {"K 3p": {"electrons_per_atom": 6.0, "centre_eV": -12.42, "lower_mark_eV": -12.5, "upper_mark_eV": -12.0}, "Ac 6d": {"electrons_per_atom": 1.8, "centre_eV": null, "lower_mark_eV": null, "upper_mark_eV": -0.7}, "Ac 5f": {"electrons_per_atom": 0.5, "centre_eV": -2.46, "lower_mark_eV": -10.7, "upper_mark_eV": -0.3}, "S 3p": {"electrons_per_atom": 4.7, "centre_eV": -1.48, "lower_mark_eV": -2.8, "upper_mark_eV": -0.3}}, "shares_within_0.3_eV_of_the_valence_band_top_percent": {"S 3p": 85, "Ac 6d": 7, "Ac 5f": 6, "the rest": 3}, "shares_within_0.3_eV_of_the_conduction_band_bottom_percent": {"Ac 6d": 73, "Ac 5f": 12, "S 3p": 9, "the rest": 6}, "shares_of_the_highest_filled_state_percent": {"S 3p": 88, "Ac 5f": 5, "Ac 6d": 4, "the rest": 3}, "shares_of_the_lowest_empty_state_percent": {"Ac 6d": 75, "Ac 5f": 12, "S 3p": 7, "the rest": 6}}, "ground_state": {"method": "r²SCAN+rVV10", "program": "our DFT code", "energy_above_hull_meV_per_atom": 0, "magnetic_order": "none"}, "notes_on_the_results": {"notes": ["Part of Ac 6d lies far down, among the s bands, which pull its lower mark down to −11.8 eV, and can pull its centre too, which comes out at −3.46 eV, so neither is given as a value.", "The highest energy at which K 3p holds most of the states is −12.37 eV, and the next band begins 0.35 eV above that."]}, "run_times": {"this_property": ["Our DFT code, r²SCAN+rVV10 single point with density of states (14 atoms, 4×4×4 k-mesh, 9×9×9 k-mesh for the density of states): 2.1 min on 16 vCPUs (Intel Xeon)."]}}